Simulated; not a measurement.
{"material": "amorphous SiO₂/largely crystalline HfO₂ with an oxide layer of 50% Ce and 50% W", "family": "dipole layers between amorphous silica and largely crystalline hafnia", "design": {"dopant": "Ce", "codopant": "W", "share": 50}, "added_cations_1e14_per_cm2": {"Ce": 3.63, "W": 3.63}, "method": "Learned potentials made this structure. NEP89 quenched the two films, and PET-MAD relaxed them, and then, with every mass set to 25 u, melted the middle of the stack at 5000 K, held it at 3200 K for 4.5 ps, cooled it to 1400 K in 9 ps and then to 100 K, and relaxed it. r²SCAN at 500 eV (PAW, Γ point, dipole correction) then relaxed it for up to 12 steps, towards 0.12 eV/Å. Atoms tagged 0 stayed where the potentials put them, and those tagged 2 moved as one body. The undoped stacks' and crystalline oxides' values were calculated beforehand in the DFT code, with the same PAW files. A threshold shift is the vacuum step of a blank, which is the same stack with a layer of HfO₂, less this stack's.", "check_against_measurements": "This method missed its check: for six elements, differences between mean shifts were 0.32 V off, where 0.25 was allowed and predicting no change gives 0.44. That supports a large change's direction, and not its size. The other quantities are unchecked. No measured shift was compared for Ce. No measured shift was compared for W.", "limits": "There is no silicon channel, gate metal or fixed charge, and the layer was put at the interface by hand. The potentials have no explicit long-range electrostatics. PET-MAD's energies favour large dipoles more than r²SCAN's do, so it probably exaggerates differences between layers. The slab's free faces can set its gap. The melt's height is fixed by an assumed volume for each oxide, which the added thickness mostly repeats.", "note": "This is one small glass. Its step scatters from glass to glass by 0.6 to 1.2 V, depending on the layer, so only the mean of many is a prediction. A state's shares are as the DFT code divides it among the atoms, and another division would give other shares.", "zero_of_the_shifts": "The blank only adds HfO₂ to HfO₂, which should shift nothing, yet its vacuum step lies 0.26 ± 0.05 V from that of the stack with no layer, for an unknown cause. So the zero of these shifts is unsure by about that much, and those from the blank were mostly more negative than the measured ones.", "threshold_shift_of_all_cells_V": {"mean": -0.465, "standard_error": 0.059, "cells": 124, "mean_from_the_stack_with_no_layer": -0.196}, "r2SCAN": {"vacuum_step_hafnia_less_silica_eV": -0.833, "slab_gap_eV": 0.771, "highest_filled_state_shares": {"O": 0.96, "Si": 0.0, "Hf": 0.04, "W": 0.0, "Ce": 0.0}, "lowest_empty_state_shares": {"O": 0.03, "Si": 0.0, "Hf": 0.0, "W": 0.0, "Ce": 0.96}, "threshold_shift_V": -0.76, "largest_force_left_eV_per_angstrom": 0.105, "dopants": {"Ce": {"effective_coordination_number": 5.31, "oxygen_bond_angstrom": 2.267, "share_of_its_oxygens_on_Si": 0.28, "share_of_its_oxygens_on_Hf": 0.39}, "W": {"effective_coordination_number": 4.91, "oxygen_bond_angstrom": 1.848, "share_of_its_oxygens_on_Si": 0.2, "share_of_its_oxygens_on_Hf": 0.5}}, "Si_O_Si_bridges": 42, "oxygens_on_one_Si": 12, "O_O_bonds": 0}, "structure_from_the_learned_potentials": {"cell_angstrom": [10.5, 10.5, 30.0], "elements": "O O O Si O O Si O O Si Si Si O O Si Si O Si O Si O Si Si Si O O Si O Si O O O Si Si O O Si O O Si O O Si O O O O O O O O O O Si O Si Si O O Si O O O O O O O O Si O O O O O O O Hf Hf Hf Hf Hf Hf O Hf O Hf O O O O Hf O Hf O O O Hf O O Hf O O O O O O Hf Hf O O O O Hf Hf O O O O O O O O O O Hf O O O O O Hf Hf Hf Hf O Hf O Hf O O O O O Hf O O O W O O Ce O O Ce O W O O O Ce O Ce O O W O O O O O W O", "tags": "1001000010000011101111011111001000101000010000101111001100011000011101012112222121111112122211222211221111112121212121112122212122112222121212211111111111111111111111111111", "positions_angstrom": [[0.598, 8.498, 13.326], [1.394, 6.51, 7.458], [8.62, 4.161, 5.201], [1.336, 4.116, 11.501], [8.257, 10.079, 8.741], [5.277, 7.773, 5.673], [3.845, 8.242, 6.241], [9.301, 0.424, 6.639], [4.834, 8.075, 10.354], [4.896, 7.31, 8.951], [1.675, 0.043, 8.827], [8.517, 4.153, 8.329], [9.757, 8.275, 7.372], [2.667, 0.768, 7.79], [8.289, 10.015, 10.381], [6.657, 1.752, 10.954], [5.391, 0.759, 11.083], [6.628, 7.547, 6.527], [4.445, 5.76, 9.279], [1.242, 8.121, 14.795], [2.661, 1.111, 12.91], [7.906, 6.456, 12.792], [4.367, 3.67, 6.244], [5.833, 8.439, 11.591], [9.541, 9.362, 11.211], [1.324, 2.539, 11.143], [9.611, 5.881, 10.338], [0.109, 4.685, 10.656], [2.022, 5.938, 6.076], [6.277, 7.185, 8.094], [7.025, 9.167, 10.806], [3.202, 4.806, 6.109], [3.911, 0.792, 6.779], [8.727, 9.536, 7.29], [6.585, 2.475, 9.504], [3.847, 7.892, 7.845], [10.054, 9.604, 12.748], [3.892, 2.138, 5.821], [4.679, 3.568, 7.833], [0.535, 7.675, 8.179], [0.061, 2.708, 6.37], [6.394, 2.629, 12.315], [7.195, 4.681, 5.871], [7.486, 8.92, 6.459], [1.434, 8.998, 8.423], [0.747, 5.16, 5.359], [8.95, 9.783, 13.945], [3.81, 9.864, 5.998], [10.385, 7.036, 9.515], [8.098, 1.016, 10.998], [6.573, 7.188, 12.274], [2.038, 0.14, 10.417], [7.202, 4.192, 7.409], [10.064, 4.243, 6.021], [8.358, 5.1, 9.623], [4.133, 4.58, 10.356], [5.148, 2.332, 8.762], [7.341, 6.294, 5.81], [0.371, 0.977, 8.625], [1.596, 1.07, 11.681], [2.076, 6.748, 14.684], [2.702, 7.331, 5.486], [9.688, 4.899, 7.472], [8.979, 2.593, 8.446], [5.714, 4.137, 5.393], [2.653, 4.848, 10.921], [4.171, 2.948, 9.998], [5.03, 9.209, 12.761], [9.943, 1.676, 7.494], [1.192, 4.396, 13.068], [5.21, 1.019, 7.775], [7.25, 6.969, 20.189], [10.032, 0.685, 24.799], [3.895, 3.821, 13.48], [10.074, 4.424, 21.105], [1.283, 3.078, 22.783], [3.035, 4.495, 23.264], [1.282, 1.832, 24.371], [8.288, 7.077, 24.374], [2.478, 4.78, 14.535], [6.534, 4.496, 23.264], [8.482, 3.17, 20.556], [1.52, 0.407, 19.945], [6.666, 5.441, 19.155], [8.028, 9.666, 18.997], [4.308, 7.644, 20.754], [6.561, 9.552, 21.179], [8.294, 8.326, 22.791], [5.989, 3.3, 14.849], [1.284, 5.606, 22.984], [10.035, 9.741, 23.277], [1.286, 8.327, 22.791], [1.275, 8.824, 20.569], [6.589, 4.125, 21.046], [10.038, 8.374, 24.753], [3.034, 8.375, 24.747], [8.284, 1.83, 24.369], [3.032, 3.128, 24.739], [5.219, 4.806, 11.545], [5.726, 0.232, 19.737], [10.033, 3.126, 24.744], [4.783, 0.357, 22.98], [1.026, 5.587, 18.391], [7.608, 1.775, 16.611], [2.38, 6.964, 20.586], [3.111, 9.335, 21.225], [4.669, 3.499, 20.574], [0.146, 7.235, 17.982], [4.786, 5.61, 22.976], [1.61, 3.247, 19.326], [6.531, 3.127, 24.735], [2.967, 4.354, 21.16], [3.032, 9.744, 23.273], [8.35, 8.522, 20.612], [3.039, 5.933, 24.792], [4.476, 1.552, 20.393], [8.286, 0.353, 22.985], [8.249, 4.269, 19.007], [6.816, 0.776, 14.17], [2.51, 1.279, 17.534], [3.033, 0.687, 24.795], [10.017, 9.639, 21.202], [1.282, 0.355, 22.986], [4.781, 3.083, 22.78], [6.533, 9.744, 23.272], [2.034, 9.464, 15.378], [6.535, 5.933, 24.791], [5.241, 3.561, 18.601], [8.29, 3.078, 22.783], [8.286, 5.606, 22.98], [8.391, 8.006, 15.805], [1.298, 5.156, 20.301], [4.782, 1.833, 24.365], [4.787, 7.079, 24.37], [10.034, 5.931, 24.796], [10.035, 4.493, 23.268], [10.188, 7.444, 19.959], [1.286, 7.078, 24.375], [8.715, 7.051, 17.477], [6.536, 8.375, 24.744], [6.239, 5.648, 17.177], [4.785, 8.332, 22.788], [6.531, 0.686, 24.793], [8.556, 0.87, 18.214], [5.283, 5.903, 14.211], [4.689, 8.869, 19.21], [0.345, 0.521, 12.582], [8.288, 0.823, 15.127], [8.575, 9.986, 16.431], [5.199, 0.491, 17.76], [4.779, 0.769, 13.173], [3.941, 1.16, 15.303], [9.049, 6.56, 11.672], [3.468, 9.548, 17.4], [3.9, 7.526, 16.631], [1.134, 1.636, 18.772], [7.265, 1.627, 19.653], [3.957, 4.858, 16.111], [10.484, 1.135, 17.335], [1.558, 1.274, 15.186], [4.836, 5.838, 19.993], [4.9, 2.571, 16.76], [7.448, 4.924, 13.077], [1.74, 3.228, 15.562], [5.146, 6.399, 15.979], [9.635, 1.828, 14.641], [9.8, 1.872, 19.571], [6.375, 7.823, 15.765], [0.069, 7.884, 15.928], [8.519, 6.978, 14.162], [5.744, 4.177, 13.271], [1.569, 8.705, 18.448]]}, "structure_after_r2SCAN": {"cell_angstrom": [10.5, 10.5, 30.0], "elements": "O O O Si O O Si O O Si Si Si O O Si Si O Si O Si O Si Si Si O O Si O Si O O O Si Si O O Si O O Si O O Si O O O O O O O O O O Si O Si Si O O Si O O O O O O O O Si O O O O O O O Hf Hf Hf Hf Hf Hf O Hf O Hf O O O O Hf O Hf O O O Hf O O Hf O O O O O O Hf Hf O O O O Hf Hf O O O O O O O O O O Hf O O O O O Hf Hf Hf Hf O Hf O Hf O O O O O Hf O O O W O O Ce O O Ce O W O O O Ce O Ce O O W O O O O O W O", "tags": "1001000010000011101111011111001000101000010000101111001100011000011101012112222121111112122211222211221111112121212121112122212122112222121212211111111111111111111111111111", "positions_angstrom": [[0.785, 8.361, 13.192], [1.394, 6.51, 7.458], [8.62, 4.161, 5.201], [1.368, 4.07, 11.543], [8.257, 10.079, 8.741], [5.277, 7.773, 5.673], [3.845, 8.242, 6.241], [9.301, 0.424, 6.639], [4.925, 8.088, 10.345], [4.896, 7.31, 8.951], [1.675, 0.043, 8.827], [8.517, 4.153, 8.329], [9.757, 8.275, 7.372], [2.667, 0.768, 7.79], [8.386, 9.985, 10.371], [6.736, 1.695, 10.865], [5.488, 0.678, 10.983], [6.628, 7.547, 6.527], [4.415, 5.773, 9.3], [1.44, 8.004, 14.664], [2.817, 1.141, 12.84], [7.974, 6.392, 12.755], [4.367, 3.67, 6.244], [5.934, 8.386, 11.587], [9.703, 9.368, 11.125], [1.331, 2.502, 11.132], [9.653, 5.865, 10.339], [0.135, 4.679, 10.734], [2.022, 5.938, 6.076], [6.277, 7.185, 8.094], [7.183, 9.1, 10.887], [3.202, 4.806, 6.109], [3.911, 0.792, 6.779], [8.727, 9.536, 7.29], [6.608, 2.482, 9.46], [3.847, 7.892, 7.845], [10.234, 9.49, 12.67], [3.892, 2.138, 5.821], [4.679, 3.568, 7.833], [0.535, 7.675, 8.179], [0.061, 2.708, 6.37], [6.464, 2.561, 12.224], [7.195, 4.681, 5.871], [7.486, 8.92, 6.459], [1.434, 8.998, 8.423], [0.747, 5.16, 5.359], [9.147, 9.637, 13.882], [3.81, 9.864, 5.998], [10.422, 7.005, 9.505], [8.188, 0.996, 10.948], [6.618, 7.1, 12.267], [2.109, 0.123, 10.391], [7.202, 4.192, 7.409], [10.064, 4.243, 6.021], [8.395, 5.081, 9.638], [4.144, 4.562, 10.354], [5.148, 2.332, 8.762], [7.341, 6.294, 5.81], [0.371, 0.977, 8.625], [1.708, 1.051, 11.658], [2.291, 6.64, 14.574], [2.702, 7.331, 5.486], [9.688, 4.899, 7.472], [8.979, 2.593, 8.446], [5.714, 4.137, 5.393], [2.688, 4.809, 10.978], [4.174, 2.927, 9.996], [5.14, 9.16, 12.759], [9.943, 1.676, 7.494], [1.274, 4.265, 13.128], [5.21, 1.019, 7.775], [7.562, 6.76, 20.059], [10.288, 0.455, 24.659], [4.01, 3.766, 13.428], [10.353, 4.22, 20.954], [1.539, 2.848, 22.643], [3.291, 4.266, 23.124], [1.538, 1.603, 24.231], [8.544, 6.848, 24.234], [2.629, 4.651, 14.532], [6.791, 4.267, 23.124], [8.747, 2.992, 20.422], [1.788, 0.219, 19.825], [6.921, 5.244, 19.055], [8.192, 9.522, 18.867], [4.56, 7.448, 20.625], [6.784, 9.321, 21.039], [8.55, 8.097, 22.652], [6.103, 3.15, 14.726], [1.54, 5.376, 22.844], [10.291, 9.512, 23.137], [1.542, 8.098, 22.651], [1.526, 8.624, 20.449], [6.847, 3.919, 20.905], [10.294, 8.144, 24.614], [3.29, 8.146, 24.607], [8.54, 1.601, 24.229], [3.288, 2.898, 24.599], [5.295, 4.761, 11.491], [6.037, 0.01, 19.572], [10.289, 2.897, 24.604], [5.039, 0.128, 22.84], [1.287, 5.408, 18.245], [7.848, 1.676, 16.498], [2.627, 6.758, 20.441], [3.369, 9.129, 21.07], [4.93, 3.251, 20.473], [0.401, 7.053, 17.847], [5.042, 5.38, 22.836], [1.9, 3.041, 19.15], [6.788, 2.897, 24.595], [3.238, 4.132, 21.013], [3.288, 9.514, 23.133], [8.599, 8.347, 20.47], [3.295, 5.703, 24.652], [4.778, 1.316, 20.237], [8.542, 0.124, 22.845], [8.504, 4.072, 18.867], [7.039, 0.71, 14.014], [2.717, 1.037, 17.386], [3.29, 0.458, 24.655], [10.266, 9.448, 21.058], [1.538, 0.126, 22.846], [5.037, 2.854, 22.641], [6.789, 9.515, 23.132], [2.25, 9.344, 15.224], [6.792, 5.704, 24.652], [5.46, 3.383, 18.481], [8.546, 2.848, 22.643], [8.542, 5.377, 22.84], [8.589, 7.896, 15.754], [1.584, 4.94, 20.151], [5.038, 1.604, 24.225], [5.043, 6.85, 24.23], [10.29, 5.702, 24.656], [10.291, 4.263, 23.129], [10.429, 7.296, 19.783], [1.542, 6.849, 24.235], [8.949, 6.902, 17.368], [6.793, 8.146, 24.604], [6.463, 5.459, 17.072], [5.041, 8.102, 22.648], [6.787, 0.457, 24.653], [8.791, 0.721, 18.077], [5.466, 5.798, 14.177], [4.944, 8.686, 19.05], [0.539, 0.407, 12.605], [8.481, 0.726, 15.012], [8.728, 9.88, 16.324], [5.406, 0.333, 17.602], [4.939, 0.722, 13.112], [4.11, 1.039, 15.189], [9.098, 6.611, 11.637], [3.716, 9.384, 17.317], [4.043, 7.328, 16.609], [1.364, 1.433, 18.651], [7.52, 1.466, 19.51], [4.153, 4.704, 16.065], [10.723, 0.931, 17.189], [1.731, 1.121, 15.079], [5.099, 5.668, 19.872], [5.033, 2.482, 16.645], [7.576, 4.824, 12.951], [1.982, 3.05, 15.567], [5.355, 6.285, 15.941], [9.86, 1.703, 14.548], [10.068, 1.687, 19.427], [6.533, 7.729, 15.777], [0.273, 7.778, 15.8], [8.602, 6.828, 14.143], [5.868, 4.11, 13.18], [1.83, 8.525, 18.302]]}, "run_times": ["melt and quench of 2 cells with the learned potential PET-MAD, 64 runs (172 atoms): 3,196 to 5,453 s each on 4 vCPUs (AMD EPYC).", "r²SCAN relaxation, 128 runs (172 atoms): 432 to 8,788 s each on 16 vCPUs (AMD EPYC, Intel Xeon).", "HSE06 single point, 4 runs (172 atoms): 599 to 1,943 s each on 16 vCPUs (AMD EPYC, Intel Xeon)."]}